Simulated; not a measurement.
{"formula": "C10H10Br2Cu2N2", "space_group": "P-1", "property": "effective masses", "method": {"name": "r²SCAN+rVV10 without spin–orbit coupling or phonons, as the bare bands' conductivity masses, averaged over each edge's carriers at 300 K", "program": "The DFT code and BoltzTraP2 26.3.1"}, "notes": ["A carrier's mass is the harmonic mean over directions.", "The distance to the next band is the least at one k-point, among the states within 0.1 eV of the edge.", "A density-of-states mass gives the effective density of states at 300 K, and can lie under the conductivity mass where a band isn't parabolic.", "Values are capped at 50 mₑ. A heavier mass is only rough, and the interpolation's noise can make it far too light.", "Coordinates of k are in the reciprocal axes of the conventional cell.", "The remaining notes are on the crystal's structure and ground state.", "r²SCAN binds monovalent Cu in halides too weakly against divalent Cu and the metal, by 0.3 to 0.5 eV for each Cu atom in our tests against measurement. So it makes the real CuCl, CuBr and CuI unstable, and halides with less Cu too stable.", "r²SCAN+rVV10 puts Cu's and Ag's filled d levels too high, so such a compound's gap is typically 0.6 to 1.1 eV too narrow, and can close."], "caution": "Some of these results are doubtful; see the notes after them.", "values": {"electron_mass_mₑ": 15, "electron_masses_by_direction_mₑ": {"at 14° from [101]": 10, "at 15° from [10−1]": 15, "at 18° from the normal to the ac plane": 32}, "electron_density_of_states_mass_mₑ": 8.9, "effective_density_of_conduction_states_at_300_K_per_cm3": 6.7e+20, "conduction_bottom_at": "zone-boundary point k = (0.5, 0, −0.5)", "distance_to_the_next_conduction_band_eV": 0.0, "hole_mass_mₑ": 7.9, "hole_masses_by_direction_mₑ": {"at 2° from c": 2.7, "at 2° from a": "over 50", "normal to the ac plane": "over 50"}, "hole_density_of_states_mass_mₑ": 11, "effective_density_of_valence_states_at_300_K_per_cm3": 8.9e+20, "valence_top_at": "zone-boundary point k = (0, 0.5, −0.5)", "distance_to_the_next_valence_band_eV": 0.05}, "structure": {"cell": {"a": 7.953, "b": 8.91, "c": 9.222, "alpha": 118.73, "beta": 94.11, "gamma": 101.59}, "sites": [["N", "2i", 0.22, 0.0985, 0.3853], ["N", "2i", 0.2149, 0.0666, 0.6752], ["H", "2i", 0.0243, 0.3962, 0.5564], ["H", "2i", 0.02, 0.3722, 0.8021], ["H", "2i", 0.1694, 0.3819, 0.4158], ["H", "2i", 0.1491, 0.3202, 0.9278], ["H", "2i", 0.2477, 0.5036, 0.6382], ["H", "2i", 0.2448, 0.477, 0.8698], ["H", "2i", 0.3338, 0.8553, 0.1448], ["H", "2i", 0.3086, 0.7908, 0.6493], ["H", "2i", 0.4198, 0.6062, 0.1519], ["H", "2i", 0.4051, 0.5722, 0.4013], ["Cu", "2i", 0.1898, 0.1039, 0.1759], ["Cu", "2i", 0.2183, 0.0438, 0.8733], ["C", "2i", 0.1553, 0.3845, 0.5334], ["C", "2i", 0.1471, 0.3509, 0.8268], ["C", "2i", 0.1873, 0.2228, 0.5266], ["C", "2i", 0.184, 0.2067, 0.6727], ["C", "2i", 0.266, 0.96, 0.3899], ["C", "2i", 0.2613, 0.9428, 0.5347], ["C", "2i", 0.3241, 0.8369, 0.2522], ["C", "2i", 0.3102, 0.8004, 0.5363], ["C", "2i", 0.3727, 0.6996, 0.2572], ["C", "2i", 0.3648, 0.6806, 0.3995], ["Br", "2i", 0.064, 0.7937, 0.8921], ["Br", "2i", 0.449, 0.2459, 0.1146]], "relaxed_in": "r²SCAN+rVV10", "starting_structure": "a measured one from the Crystallography Open Database"}, "ground_state": {"method": "r²SCAN+rVV10", "program": "dft", "energy_above_hull_meV_per_atom": 198, "magnetic_order": "none"}, "notes_on_the_results": {"notes": ["Holes, whose edge lies at the zone-boundary point k = (0, 0.5, −0.5): 2.72 mₑ at 2° from c, 96 at 2° from a and 2200 normal to the ac plane, with a harmonic mean of 7.92. Their density-of-states mass, with all bands and valleys, is 10.8 mₑ. At the edge's own wavevector, the next band lies 0.14 eV lower. Among the states within 0.1 eV of the edge, that vertical distance falls to about 0.05 eV.", "The gap of these bands, 0.97 eV, is well under HSE06's with spin–orbit coupling, 2.02, so their edges may be other states than the real ones, or have other shapes.", "The remaining notes are on the crystal's structure and ground state.", "Its volume ends 5% smaller than in the measured structure from which it began. The calculation leaves out thermal and zero-point expansion."], "on_the_method": {"known_error": "We have no test on bands as narrow as its electrons' and holes', whose masses depend strongly on the functional, and whose real carriers often hop as small polarons."}}, "run_times": {"this_property": ["r²SCAN+rVV10 single point with band energies, 5 runs (52 atoms, 48 k-points): from 15 s (bands at 1 k-point) to 78 s (bands at 320 k-points) on 16 vCPUs (AMD EPYC), summing to 4.0 min.", "BoltzTraP2, band interpolation and Boltzmann transport (52 atoms, 6 bands, 324 irreducible k-points): 4 s on 4 vCPUs (AMD EPYC).", "Together these used 63 vCPU-minutes."]}}